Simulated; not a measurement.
{"material": "amorphous SiO₂/largely crystalline HfO₂ with an oxide layer of 75% Ti and 25% Eu", "family": "dipole layers between amorphous silica and largely crystalline hafnia", "design": {"dopant": "Eu", "codopant": "Ti", "share": 75}, "added_cations_1e14_per_cm2": {"Eu": 1.81, "Ti": 5.44}, "method": "Learned potentials made this structure. NEP89 quenched the two films, and PET-MAD relaxed them, and then, with every mass set to 25 u, melted the middle of the stack at 5000 K, held it at 3200 K for 4.5 ps, cooled it to 1400 K in 9 ps and then to 100 K, and relaxed it. r²SCAN in VASP at 420 eV (PAW, Γ point, dipole correction) then relaxed it for up to 12 steps, towards 0.12 eV/Å. Atoms tagged 0 stayed where the potentials put them, and those tagged 2 moved as one body. A threshold shift is the vacuum step of a blank, which is the same stack with a layer of HfO₂, less this stack's. The learned potential is poor for open 4f shells, so it melted Y in place of Eu, and only the DFT relaxation tells the two apart. There Eu is trivalent, with its 4f electrons held in the core, so their levels are left out of the gap. Our DFT code has no PAW file of Eu, Gd or Yb with 4f in the core, so VASP calculated these cells. The undoped ones are our DFT code's.", "check_against_measurements": "This method missed its check: for six elements, differences between mean shifts were 0.32 V off, where 0.25 was allowed and predicting no change gives 0.44. That supports a large change's direction, and not its size. The other quantities are unchecked. No measured shift was compared for Eu. Measured with Ti alone, in other stacks: about +0.25 V for 1 nm of its oxide (Maeng et al., Applied Physics Letters 96, 082905, 2010).", "limits": "There is no silicon channel, gate metal or fixed charge, and the layer was put at the interface by hand. The potentials have no explicit long-range electrostatics. PET-MAD's energies favour large dipoles more than r²SCAN's do, so it probably exaggerates differences between layers. The slab's free faces can set its gap. The melt's height is fixed by an assumed volume for each oxide, which the added thickness mostly repeats.", "note": "This is one small glass. Its step scatters from glass to glass by 0.6 to 1.2 V, depending on the layer, so only the mean of many is a prediction. A state's shares are of its weight inside VASP's PAW spheres, and another division would give other shares.", "zero_of_the_shifts": "The blank only adds HfO₂ to HfO₂, which should shift nothing, yet its vacuum step lies 0.26 ± 0.05 V from that of the stack with no layer, for an unknown cause. So the zero of these shifts is unsure by about that much, and those from the blank were mostly more negative than the measured ones. This layer's mean shift is negative from the blank and positive from the stack with no layer, so the calculation doesn't show which way it moves a threshold.", "threshold_shift_of_all_cells_V": {"mean": -0.197, "standard_error": 0.057, "cells": 125, "mean_from_the_stack_with_no_layer": 0.061}, "r2SCAN": {"vacuum_step_hafnia_less_silica_eV": -0.73, "slab_gap_eV": 3.072, "highest_filled_state_shares": {"O": 0.92, "Si": 0.0, "Hf": 0.06, "Ti": 0.01, "Eu": 0.0}, "lowest_empty_state_shares": {"O": 0.04, "Si": 0.0, "Hf": 0.01, "Ti": 0.94, "Eu": 0.0}, "threshold_shift_V": -1.061, "largest_force_left_eV_per_angstrom": 0.127, "dopants": {"Eu": {"effective_coordination_number": 4.35, "oxygen_bond_angstrom": 2.226, "share_of_its_oxygens_on_Si": 0.44, "share_of_its_oxygens_on_Hf": 0.56}, "Ti": {"effective_coordination_number": 4.08, "oxygen_bond_angstrom": 1.853, "share_of_its_oxygens_on_Si": 0.25, "share_of_its_oxygens_on_Hf": 0.5}}, "Si_O_Si_bridges": 43, "oxygens_on_one_Si": 10, "O_O_bonds": 0}, "structure_from_the_learned_potentials": {"cell_angstrom": [10.5, 10.5, 29.0], "elements": "O O Si O Si O Si O O O O Si O Si O O Si O O O O O O Si O O O O Si O O O Si Si Si O O Si O O Si O Si O O Si Si O O Si O Si Si O Si Si O O O O O O O O O O O Si O O Si Si Hf O O Hf O Hf Hf O O O O O O Hf O Hf O O O O O Hf Hf O Hf Hf O O Hf Hf O O Hf Hf Hf O O Hf O Hf O O O O O O Hf Hf O O O Hf O Hf O O O O O O O O O O O O Hf O O O Hf Hf O O O O Ti O Ti Ti O O Eu O O O Ti O Eu O O Ti O O Ti", "tags": "11100011000100101010111111001111011110100100110001010000101110011011010122222211221222221121222212211121121121211122221212121121112111112112112111111111111111111111111", "positions_angstrom": [[6.51, 2.359, 10.219], [3.198, 6.007, 9.876], [0.506, 6.781, 11.163], [10.055, 2.446, 8.993], [4.059, 4.326, 6.043], [10.076, 6.903, 7.835], [3.387, 6.732, 11.341], [5.591, 2.026, 12.602], [9.13, 8.247, 5.956], [6.52, 6.773, 7.798], [8.006, 0.011, 5.888], [4.617, 9.19, 10.507], [5.602, 4.932, 5.977], [1.937, 6.441, 5.735], [1.039, 7.487, 9.8], [5.473, 0.71, 6.626], [6.231, 5.59, 11.995], [7.048, 4.171, 8.03], [7.233, 6.816, 12.324], [9.766, 10.467, 7.741], [8.994, 0.528, 10.249], [5.454, 8.052, 9.754], [3.513, 9.83, 9.526], [3.002, 0.847, 9.446], [4.73, 3.977, 9.568], [7.915, 9.332, 12.302], [3.003, 5.303, 5.197], [2.064, 6.485, 7.36], [5.366, 1.537, 11.071], [4.627, 6.361, 16.452], [1.973, 3.685, 9.516], [6.213, 4.526, 13.243], [3.913, 1.186, 6.47], [8.22, 7.947, 11.597], [6.334, 3.857, 9.511], [5.578, 10.409, 11.054], [1.902, 6.668, 12.067], [9.46, 9.825, 6.251], [6.817, 4.951, 10.616], [7.665, 1.368, 8.083], [1.809, 9.397, 5.992], [7.98, 7.829, 9.955], [6.841, 5.403, 6.974], [6.835, 9.361, 8.002], [2.296, 3.166, 17.877], [0.836, 2.584, 9.972], [6.793, 7.977, 8.857], [0.389, 10.054, 5.467], [3.007, 0.001, 5.76], [3.65, 7.63, 16.139], [3.948, 2.685, 5.751], [3.299, 4.56, 9.111], [1.074, 7.456, 8.196], [0.328, 6.162, 5.43], [9.141, 1.09, 8.757], [9.542, 6.713, 6.308], [4.643, 5.948, 11.986], [3.537, 4.511, 7.524], [3.888, 1.733, 10.49], [0.778, 4.701, 13.468], [9.823, 7.64, 11.838], [3.166, 1.264, 7.915], [1.465, 8.93, 7.555], [0.313, 2.818, 11.501], [3.758, 8.306, 11.546], [2.218, 7.992, 5.23], [3.868, 3.321, 14.265], [5.37, 3.179, 13.777], [8.254, 5.712, 6.195], [1.503, 1.1, 9.932], [6.946, 0.243, 7.132], [10.331, 4.181, 12.274], [9.908, 8.731, 23.366], [2.904, 2.233, 21.797], [8.153, 4.637, 23.792], [8.157, 0.823, 22.277], [9.903, 2.236, 21.794], [4.655, 0.823, 22.28], [4.83, 4.956, 18.041], [6.232, 0.894, 18.359], [2.905, 7.481, 21.78], [1.156, 9.875, 23.798], [8.162, 1.059, 20.068], [8.159, 9.88, 23.798], [9.907, 4.954, 21.978], [6.407, 8.732, 23.37], [6.405, 10.208, 21.988], [1.158, 6.069, 22.26], [6.735, 3.513, 17.907], [9.891, 3.706, 18.14], [4.653, 9.879, 23.803], [1.251, 8.747, 19.57], [9.911, 7.482, 21.778], [2.907, 3.487, 23.378], [6.406, 3.49, 23.373], [8.154, 2.194, 23.749], [2.922, 2.217, 19.625], [9.905, 3.488, 23.376], [9.908, 10.208, 21.982], [6.578, 2.818, 14.866], [4.694, 9.973, 17.607], [8.264, 4.899, 18.51], [4.658, 2.192, 23.754], [1.169, 3.563, 20.029], [6.407, 7.696, 19.637], [1.156, 0.822, 22.276], [9.933, 2.401, 19.702], [1.125, 6.289, 20.107], [1.156, 7.433, 23.736], [9.906, 7.603, 19.64], [1.157, 4.631, 23.794], [1.131, 4.837, 18.469], [8.145, 3.585, 20.015], [4.623, 8.788, 19.411], [6.406, 4.955, 21.972], [8.159, 7.439, 23.731], [6.402, 2.234, 21.793], [2.908, 4.952, 21.98], [2.988, 7.477, 19.583], [8.157, 6.072, 22.258], [0.08, 6.998, 15.226], [4.658, 4.636, 23.794], [8.2, 6.285, 20.105], [2.906, 8.73, 23.368], [4.496, 3.512, 16.731], [8.133, 10.347, 18.389], [1.152, 2.188, 23.751], [4.764, 6.353, 20.107], [8.159, 8.826, 19.862], [6.586, 6.211, 18.133], [6.408, 7.484, 21.779], [2.961, 5.816, 18.395], [1.176, 1.003, 20.054], [0.503, 10.105, 16.148], [8.373, 8.681, 15.502], [7.981, 0.936, 16.527], [4.66, 7.438, 23.731], [4.597, 3.588, 19.565], [6.297, 2.412, 19.748], [2.906, 10.206, 21.984], [9.932, 6.198, 18.161], [4.624, 1.185, 20.251], [4.657, 6.07, 22.259], [1.13, 10.248, 18.253], [2.991, 0.547, 18.187], [5.078, 0.865, 16.158], [6.627, 8.899, 17.816], [9.754, 8.865, 17.927], [1.396, 5.987, 14.66], [1.417, 2.079, 15.575], [10.186, 1.43, 15.568], [8.103, 4.074, 14.652], [2.91, 8.369, 17.445], [9.979, 0.956, 18.2], [6.683, 7.404, 16.106], [10.404, 5.281, 11.047], [1.781, 4.877, 16.068], [9.798, 0.936, 13.959], [2.773, 3.265, 15.971], [2.747, 7.249, 14.867], [8.515, 0.821, 12.231], [7.797, 5.506, 15.654], [8.855, 3.901, 12.883], [9.979, 8.55, 16.053], [9.256, 3.12, 15.552], [4.796, 8.772, 15.869], [6.422, 1.908, 16.605]]}, "structure_after_r2SCAN": {"cell_angstrom": [10.5, 10.5, 29.0], "elements": "O O Si O Si O Si O O O O Si O Si O O Si O O O O O O Si O O O O Si O O O Si Si Si O O Si O O Si O Si O O Si Si O O Si O Si Si O Si Si O O O O O O O O O O O Si O O Si Si Hf O O Hf O Hf Hf O O O O O O Hf O Hf O O O O O Hf Hf O Hf Hf O O Hf Hf O O Hf Hf Hf O O Hf O Hf O O O O O O Hf Hf O O O Hf O Hf O O O O O O O O O O O O Hf O O O Hf Hf O O O O Ti O Ti Ti O O Eu O O O Ti O Eu O O Ti O O Ti", "tags": "11100011000100101010111111001111011110100100110001010000101110011011010122222211221222221121222212211121121121211122221212121121112111112112112111111111111111111111111", "positions_angstrom": [[6.527, 2.3, 10.075], [3.213, 5.937, 9.923], [0.597, 6.755, 11.175], [10.055, 2.446, 8.993], [4.059, 4.326, 6.043], [10.076, 6.903, 7.835], [3.462, 6.668, 11.378], [5.96, 1.823, 12.471], [9.13, 8.247, 5.956], [6.52, 6.773, 7.798], [8.006, 0.011, 5.888], [4.633, 9.112, 10.458], [5.602, 4.932, 5.977], [1.937, 6.441, 5.735], [1.083, 7.47, 9.8], [5.473, 0.71, 6.626], [6.296, 5.474, 12.025], [7.048, 4.171, 8.03], [7.292, 6.707, 12.355], [9.766, 10.467, 7.741], [8.983, 0.503, 10.235], [5.42, 7.958, 9.689], [3.527, 9.764, 9.487], [3.041, 0.79, 9.439], [4.741, 3.93, 9.558], [7.919, 9.226, 12.32], [3.003, 5.303, 5.197], [2.064, 6.485, 7.36], [5.489, 1.413, 10.965], [5.013, 6.089, 16.432], [2.005, 3.608, 9.481], [6.362, 4.381, 13.248], [3.913, 1.186, 6.47], [8.246, 7.855, 11.603], [6.342, 3.818, 9.484], [5.671, 10.293, 10.905], [1.975, 6.671, 12.105], [9.46, 9.825, 6.251], [6.85, 4.855, 10.629], [7.665, 1.368, 8.083], [1.809, 9.397, 5.992], [7.96, 7.788, 9.967], [6.841, 5.403, 6.974], [6.835, 9.361, 8.002], [2.796, 2.602, 17.659], [0.875, 2.503, 9.919], [6.793, 7.977, 8.857], [0.389, 10.054, 5.467], [3.007, 0.001, 5.76], [3.97, 7.31, 16.118], [3.948, 2.685, 5.751], [3.312, 4.517, 9.115], [1.074, 7.456, 8.196], [0.328, 6.162, 5.43], [9.141, 1.09, 8.757], [9.542, 6.713, 6.308], [4.712, 5.859, 12.022], [3.537, 4.511, 7.524], [3.96, 1.628, 10.507], [1.336, 4.362, 13.268], [9.846, 7.544, 11.807], [3.166, 1.264, 7.915], [1.465, 8.93, 7.555], [0.368, 2.686, 11.446], [3.835, 8.247, 11.549], [2.218, 7.992, 5.23], [4.158, 2.907, 14.065], [5.698, 2.916, 13.694], [8.254, 5.712, 6.195], [1.529, 1.02, 9.883], [6.946, 0.243, 7.132], [10.641, 4.086, 12.235], [10.466, 8.16, 23.102], [3.463, 1.662, 21.533], [8.712, 4.066, 23.529], [8.715, 0.252, 22.014], [10.461, 1.664, 21.53], [5.214, 0.252, 22.017], [5.319, 4.532, 17.866], [7.012, 0.476, 18.15], [3.463, 6.91, 21.517], [1.714, 9.304, 23.534], [8.773, 0.515, 19.893], [8.718, 9.308, 23.534], [10.465, 4.383, 21.714], [6.965, 8.161, 23.106], [6.963, 9.637, 21.724], [1.716, 5.498, 21.997], [7.25, 3.022, 17.594], [10.423, 3.175, 17.905], [5.211, 9.308, 23.539], [1.718, 8.24, 19.495], [10.47, 6.91, 21.514], [3.465, 2.916, 23.115], [6.964, 2.919, 23.11], [8.712, 1.622, 23.486], [3.437, 1.679, 19.38], [10.463, 2.917, 23.112], [10.466, 9.637, 21.718], [6.976, 2.497, 14.671], [5.356, 9.762, 17.68], [8.807, 4.433, 18.162], [5.216, 1.62, 23.49], [1.71, 3.016, 19.798], [6.924, 7.171, 19.426], [1.714, 0.251, 22.012], [10.488, 1.876, 19.464], [1.629, 5.743, 19.872], [1.714, 6.862, 23.472], [10.444, 7.053, 19.423], [1.715, 4.06, 23.53], [1.631, 4.314, 18.246], [8.663, 3.055, 19.689], [5.084, 8.211, 19.098], [6.964, 4.384, 21.709], [8.717, 6.868, 23.468], [6.96, 1.663, 21.53], [3.466, 4.381, 21.716], [3.445, 6.938, 19.374], [8.715, 5.501, 21.995], [0.48, 6.515, 14.977], [5.216, 4.065, 23.53], [8.742, 5.736, 19.838], [3.464, 8.159, 23.104], [4.859, 3.338, 16.428], [8.771, 9.792, 18.255], [1.71, 1.617, 23.487], [5.301, 5.831, 19.88], [8.724, 8.281, 19.669], [7.078, 5.754, 17.951], [6.966, 6.914, 21.516], [3.462, 5.229, 18.287], [1.759, 0.453, 19.828], [0.982, 9.636, 15.904], [8.849, 8.226, 15.276], [8.678, 0.31, 16.279], [5.218, 6.867, 23.468], [5.153, 3.023, 19.292], [6.889, 1.969, 19.506], [3.464, 9.635, 21.721], [10.485, 5.671, 17.921], [5.195, 0.551, 19.875], [5.215, 5.5, 21.995], [1.688, 9.631, 18.058], [3.489, 0.023, 17.934], [5.736, 0.538, 16.076], [7.184, 8.474, 17.689], [10.313, 8.322, 17.717], [1.904, 5.612, 14.521], [1.757, 1.692, 15.355], [10.61, 0.892, 15.376], [8.503, 3.771, 14.667], [2.94, 7.724, 17.341], [10.561, 0.394, 18.03], [7.069, 7.061, 15.942], [10.612, 5.214, 11.046], [2.17, 4.482, 15.963], [10.203, 0.513, 13.729], [3.154, 2.857, 15.788], [3.224, 6.908, 14.734], [8.586, 0.729, 12.292], [8.358, 5.088, 15.87], [9.193, 3.976, 12.95], [10.469, 8.08, 15.828], [9.528, 2.599, 15.42], [5.048, 8.533, 16.033], [7.22, 1.437, 16.359]]}, "run_times": ["melt and quench of 2 cells with the learned potential PET-MAD, 64 runs (167 atoms): 2,162 to 5,588 s each on 4 vCPUs (AMD EPYC, Intel Xeon).", "r²SCAN relaxation in VASP, 128 runs (167 atoms): 905 to 18,581 s each on 16 vCPUs (AMD EPYC, Intel Xeon).", "HSE06 single point in VASP, 4 runs (167 atoms): 1,545 to 2,309 s each on 16 vCPUs (AMD EPYC)."]}